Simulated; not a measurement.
{"series": "The ions of P(OtBu)X2, in the gas", "what_changes": "the ligand X", "about": "These values are gathered from the members' own records, and the series may have further members that aren't given here. A pair of members is compared in the methods that have both. The methods disagree on it if two put it in opposite orders, each by more than any stated margin, and it's otherwise too close to tell if one is within that margin. Signs are counted likewise. A percentage is null where the mean size is within the margin. Agreement between methods doesn't show that they're right.", "quantities": [{"quantity": "the vertical ionisation energy, in eV", "methods_and_checks": ["Single points in PySCF, in a triple-zeta basis with diffuse functions (quadruple zeta for CCSD(T)), on ωB97X-D3(BJ) structures, with a shared spin–orbit shift and, unless the value is vertical, zero-point energy. A member may never have been made. The check that follows covers only the members that are marked as within it. On 58 measured vertical ionisation energies of main-group molecules (all closed-shell, and mostly halides, hydrides and organics), ωB97M-V is off by a mean of 0.14 eV (1.3%), which passes the limit of 3% that was set beforehand, as do its trends."], "members": [{"member": "PH2(OtBu) (X = H)", "ωB97M-V": 9.48, "PBE0-D3(BJ)": 9.3, "r²SCAN-D4": 9.17, "B2GP-PLYP-D3(BJ)": 9.38, "CCSD(T)": 9.52}, {"member": "PMe2(OtBu) (X = Me)", "ωB97M-V": 8.28, "PBE0-D3(BJ)": 8.08, "r²SCAN-D4": 7.97, "B2GP-PLYP-D3(BJ)": 8.2, "CCSD(T)": 8.36}, {"member": "PCl2(OtBu) (X = Cl)", "ωB97M-V": 9.73, "PBE0-D3(BJ)": 9.54, "r²SCAN-D4": 9.38, "B2GP-PLYP-D3(BJ)": 9.64, "CCSD(T)": 9.76}], "agreement": {"margin": 0.05, "all methods": {"on_each_member's_sign": {"agree": 3, "disagree": 0}, "on_each_pair's_order": {"agree": 3, "disagree": 0}}, "PBE0-D3(BJ) against ωB97M-V": {"on_each_member's_sign": {"agree": 3, "disagree": 0}, "on_each_pair's_order": {"agree": 3, "disagree": 0}, "mean_difference": -0.19, "mean_absolute_difference_as_percent_of_the_mean_size": 2.1, "mean_absolute_difference_in_changes_between_members_as_percent_of_their_mean_size": 1.4}, "r²SCAN-D4 against ωB97M-V": {"on_each_member's_sign": {"agree": 3, "disagree": 0}, "on_each_pair's_order": {"agree": 3, "disagree": 0}, "mean_difference": -0.323, "mean_absolute_difference_as_percent_of_the_mean_size": 3.5, "mean_absolute_difference_in_changes_between_members_as_percent_of_their_mean_size": 2.8}, "B2GP-PLYP-D3(BJ) against ωB97M-V": {"on_each_member's_sign": {"agree": 3, "disagree": 0}, "on_each_pair's_order": {"agree": 3, "disagree": 0}, "mean_difference": -0.09, "mean_absolute_difference_as_percent_of_the_mean_size": 1.0, "mean_absolute_difference_in_changes_between_members_as_percent_of_their_mean_size": 1.4}, "CCSD(T) against ωB97M-V": {"on_each_member's_sign": {"agree": 3, "disagree": 0}, "on_each_pair's_order": {"agree": 3, "disagree": 0}, "mean_difference": 0.05, "mean_absolute_difference_as_percent_of_the_mean_size": 0.5, "mean_absolute_difference_in_changes_between_members_as_percent_of_their_mean_size": 3.4}}}, {"quantity": "the adiabatic ionisation energy, in eV", "methods_and_checks": ["Single points in PySCF, in a triple-zeta basis with diffuse functions (quadruple zeta for CCSD(T)), on ωB97X-D3(BJ) structures, with a shared spin–orbit shift and, unless the value is vertical, zero-point energy. A member may never have been made. Each ion has the lowest form that any start reached. Other isomers weren't searched for, and may lie lower. The check that follows covers only the members that are marked as within it. On 34 measured adiabatic ionisation energies of main-group molecules (mostly small hydrides, halides and alkyls, and none of Ga, In, Sn or Zn), ωB97M-V is off by a mean of 0.16 eV (1.6%), which passes the limit of 3% that was set beforehand, as do its trends."], "members": [{"member": "PH2(OtBu) (X = H)", "ωB97M-V": 8.4, "PBE0-D3(BJ)": 8.23, "r²SCAN-D4": 8.12, "B2GP-PLYP-D3(BJ)": 8.26, "CCSD(T)": 8.43}, {"member": "PMe2(OtBu) (X = Me)", "ωB97M-V": 7.51, "PBE0-D3(BJ)": 7.3, "r²SCAN-D4": 7.21, "B2GP-PLYP-D3(BJ)": 7.38, "CCSD(T)": 7.55}, {"member": "PCl2(OtBu) (X = Cl)", "ωB97M-V": 8.85, "PBE0-D3(BJ)": 8.65, "r²SCAN-D4": 8.52, "B2GP-PLYP-D3(BJ)": 8.73, "CCSD(T)": 8.85}], "agreement": {"margin": 0.05, "all methods": {"on_each_member's_sign": {"agree": 3, "disagree": 0}, "on_each_pair's_order": {"agree": 3, "disagree": 0}}, "PBE0-D3(BJ) against ωB97M-V": {"on_each_member's_sign": {"agree": 3, "disagree": 0}, "on_each_pair's_order": {"agree": 3, "disagree": 0}, "mean_difference": -0.193, "mean_absolute_difference_as_percent_of_the_mean_size": 2.3, "mean_absolute_difference_in_changes_between_members_as_percent_of_their_mean_size": 3.0}, "r²SCAN-D4 against ωB97M-V": {"on_each_member's_sign": {"agree": 3, "disagree": 0}, "on_each_pair's_order": {"agree": 3, "disagree": 0}, "mean_difference": -0.303, "mean_absolute_difference_as_percent_of_the_mean_size": 3.7, "mean_absolute_difference_in_changes_between_members_as_percent_of_their_mean_size": 3.7}, "B2GP-PLYP-D3(BJ) against ωB97M-V": {"on_each_member's_sign": {"agree": 3, "disagree": 0}, "on_each_pair's_order": {"agree": 3, "disagree": 0}, "mean_difference": -0.13, "mean_absolute_difference_as_percent_of_the_mean_size": 1.6, "mean_absolute_difference_in_changes_between_members_as_percent_of_their_mean_size": 1.5}, "CCSD(T) against ωB97M-V": {"on_each_member's_sign": {"agree": 3, "disagree": 0}, "on_each_pair's_order": {"agree": 3, "disagree": 0}, "mean_difference": 0.0233, "mean_absolute_difference_as_percent_of_the_mean_size": 0.3, "mean_absolute_difference_in_changes_between_members_as_percent_of_their_mean_size": 3.0}}}, {"quantity": "the peak of the total cross section for ionisation by electrons, in Å²", "methods_and_checks": ["The binary-encounter-Bethe (BEB) model, on PySCF's Hartree–Fock orbitals with its threshold moved to DFT's ionisation energy, or on G₀W₀'s levels from ωB97X-D3(BJ). Both have core potentials beyond Ne. On 13 measured peak cross sections of main-group molecules (etchants, CO2 and halides of Si, Ga, Ge and Sn), BEB on Hartree–Fock's levels is off by a mean of 1.54 Å² (20.6%), and it misses the limits that were set beforehand (20% in values, 50% in their differences, and 85% of those with the right sign). On those 13, BEB on G₀W₀'s levels is off by 22.7%, and misses the limits too. On 7 more (alcohols, oxides of nitrogen and C2H2), which are too few to judge, the two are off by 12.5% and 20.6%, or 16.1% and 19.5% with a rough value for SiMe4."], "members": [{"member": "PH2(OtBu) (X = H)", "BEB on Hartree–Fock's levels": 15.5, "BEB on G₀W₀'s levels": 17.4}, {"member": "PMe2(OtBu) (X = Me)", "BEB on Hartree–Fock's levels": 21.0, "BEB on G₀W₀'s levels": 23.7}, {"member": "PCl2(OtBu) (X = Cl)", "BEB on Hartree–Fock's levels": 20.2, "BEB on G₀W₀'s levels": 23.0}], "agreement": {"BEB on G₀W₀'s levels against BEB on Hartree–Fock's levels": {"on_each_member's_sign": {"agree": 3, "disagree": 0}, "on_each_pair's_order": {"agree": 3, "disagree": 0}, "mean_difference": 2.47, "mean_absolute_difference_as_percent_of_the_mean_size": 13.1, "mean_absolute_difference_in_changes_between_members_as_percent_of_their_mean_size": 16.4}}}, {"quantity": "the mean static electronic polarisability, in Å³", "methods_and_checks": ["ωB97M-V without its VV10 term, in PySCF, with all electrons in x2c-TZVPPall and diffuse functions. The polarisability is the electronic part alone, from the dipole in small static fields. The check that follows covers only the members that are marked as within it. On 16 measured polarisabilities (of hydrides, halides, three metallocenes and OsO4), ωB97M-V is off by a mean of 0.31 Å³ (3.6%), which passes the limit of 6% that was set beforehand, as do its trends."], "members": [{"member": "PH2(OtBu) (X = H)", "ωB97M-V": 12.1}, {"member": "PMe2(OtBu) (X = Me)", "ωB97M-V": 16.1}, {"member": "PCl2(OtBu) (X = Cl)", "ωB97M-V": 16.0}]}]}